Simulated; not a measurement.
{"formula": "HfZrTiZn", "space_group": "P4mm", "property": "electric field gradients and quadrupole couplings", "method": {"name": "r²SCAN", "program": "dft", "known_error": "In our tests on 74 crystals, 83 quadrupole couplings of various elements lay typically 10% from the measured ones, and within 25% four times in five, though small ones can be far off."}, "notes": ["The gradients are for atoms at rest. Vzz is the tensor's principal value of largest size. A coupling is the size of eQVzz/h, for the isotope's tabulated quadrupole moment Q (Stone, IAEA, INDC(NDS)-0833, 2021).", "Spin–orbit coupling is left out, which can move the gradients at and beside Hf. In our tests it moved some heavy elements' by next to nothing, and Bi's in Bi₂Se₃ by over half."], "caution": "Some of these results are doubtful; see the notes after them.", "values": {"sites": {"Hf": {"Vzz_1e21_V_per_m2": -2.58, "asymmetry": 0.0, "isotope": "177Hf", "quadrupole_coupling_size_MHz": 210, "highest_NQR_line_MHz": 45.1}, "Zr": {"Vzz_1e21_V_per_m2": -1.7, "asymmetry": 0.0, "isotope": "91Zr", "quadrupole_coupling_size_MHz": 7.22, "highest_NQR_line_MHz": 2.17}, "Ti": {"Vzz_1e21_V_per_m2": 0.98, "asymmetry": 0.0, "isotope": "49Ti", "quadrupole_coupling_size_MHz": 5.88, "highest_NQR_line_MHz": 1.26}, "Zn": {"Vzz_1e21_V_per_m2": -2.24, "asymmetry": 0.0, "Vzz_axis": "along c", "isotope": "67Zn", "quadrupole_coupling_size_MHz": 6.62, "highest_NQR_line_MHz": 1.99}}}, "structure": {"cell": {"a": 3.13, "c": 7.831}, "sites": [["Hf", "1a", 0, 0, 0], ["Zr", "1b", 0.5, 0.5, 0.2915], ["Ti", "1b", 0.5, 0.5, 0.7456], ["Zn", "1a", 0, 0, 0.5399]], "relaxed_in": "r²SCAN", "starting_structure": "a calculated one from the Alexandria database"}, "ground_state": {"method": "r²SCAN", "program": "dft", "energy_above_hull_meV_per_atom": 55, "magnetic_order": "none"}, "notes_on_the_results": {"notes": ["At Hf, Zr and Ti, a coarser mesh of k-points may change the gradient by up to a quarter, or by 0.04 × 10²¹ V/m² where it is small."]}, "run_times": {"this_property": ["r²SCAN single point with electric field gradients (4 atoms, 12,500 k-points): 41 s on 16 vCPUs (AMD EPYC).", "r²SCAN single point with electric field gradients (4 atoms, 5,054 k-points): 52 s on 4 vCPUs (AMD EPYC).", "Together these used 14 vCPU-minutes."]}}